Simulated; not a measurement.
{"formula": "Sr2Cu3Al6", "space_group": "P-62m", "property": "Bader charges", "method": {"name": "r²SCAN, with Bader's analysis of the density", "program": "our DFT code", "known_error": "In our tests on over 100 crystals, our DFT code's and VASP's mean charges of an element differed by 0.01 e in the median, and by about 0.3 e at most, in perchlorates, where our DFT code's match a calculation with all the electrons."}, "notes": ["A Bader charge is not an oxidation state: in a salt it's usually smaller, and in an alloy it also counts how the atoms share the space.", "Our own script averages the atoms' charges, and gives any maximum of the density on a bond between two like atoms of a non-metal or metalloid to those atoms.", "Electrons between the atoms, as in an electride, count as an atom's unless the density has a maximum there."], "values": {"mean_charges_e": {"Sr": 1.34, "Cu": -1.8, "Al": 0.45}, "mean_basin_volumes_Å3": {"Sr": 18.7, "Cu": 26.1, "Al": 17.1}}, "structure": {"cell": {"a": 7.825, "c": 4.122}, "sites": [["Sr", "2c", "1/3", "2/3", 0], ["Cu", "3g", 0.3623, 0, 0.5], ["Al", "3f", 0.1952, 0, 0], ["Al", "3g", 0.7048, 0, 0.5]], "relaxed_in": "r²SCAN", "starting_structure": "a calculated one from the Alexandria database"}, "ground_state": {"method": "r²SCAN", "program": "our DFT code", "energy_above_hull_meV_per_atom": 94, "magnetic_order": "none"}, "run_times": {"this_property": ["Our DFT code, r²SCAN single point with Bader charges (11 atoms, 588 k-points): 37 s on 4 vCPUs (AMD EPYC)."]}}